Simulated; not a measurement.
{"formula": "Li2BaMg2Si2", "space_group": "R-3m", "property": "orbital make-up of the electronic states", "method": {"name": "r²SCAN, with Löwdin's projections of the states", "program": "our DFT code", "known_error": "In our tests on 61 crystals, our DFT code and VASP agreed within 0.05 eV on a centre and 1 point on a share nine times in ten, but another choice of orbitals often changes a share by 10 to 60% of itself, and typically moves a centre by 0.1 eV, or by 0.3 for an early metal's d and 0.7 for a metal's p."}, "notes": ["Our DFT code projects the states on free atoms' orbitals, made orthogonal by Löwdin's method, and our own script averages over energy, so counts and shares are approximate.", "A shell's centre is the mean energy of the middle 80% of its filled states, over all its element's atoms, and its marks are the means around their 10% and 90% points. Its count includes its share of the bonds, so a formally empty shell has one too.", "Energies are from the Fermi level, and states are counted down to −17 eV. A shell may have gaps between its marks, so its centre is a mean and needn't be a level. Weight in a distant band can pull a mark far out, and the centre too.", "Densities of states are of both spins, and are converged to about 5%, except beside narrow peaks and in dips. Those at the Fermi level are averaged over about 0.1 eV, so beside a steep edge they take in its tail.", "The rest of the states lies in shells that aren't named, such as most elements' outer s, or in no orbital, as between the atoms. Most metals' empty p shells aren't projected on, so their neighbours' counts and shares take in part of that weight.", "The empty d shell of Ba is projected on for the shares, and not for the counts.", "The d shell of Ba is wide enough to take in part of the neighbours' states, so its weight at the Fermi level can be too high.", "These states are calculated without spin–orbit coupling, which would split Ba 5p."], "caution": "The crystal's structure or ground state is in some doubt; see the notes after the results.", "structure": {"cell": {"a": 4.567, "c": 26.178}, "sites": [["Li", "6c", 0, 0, 0.4303], ["Ba", "3a", 0, 0, 0], ["Mg", "6c", 0, 0, 0.1357], ["Si", "6c", 0, 0, 0.2413]], "relaxed_in": "r²SCAN", "starting_structure": "a measured one from the Crystallography Open Database"}, "values": {"filled_shells": {"Ba 5p": {"electrons_per_atom": 6.0, "centre_eV": -13.96, "lower_mark_eV": -14.1, "upper_mark_eV": -13.9}, "Si 3p": {"electrons_per_atom": 4.4, "centre_eV": -1.76, "lower_mark_eV": -3.4, "upper_mark_eV": -0.7}}, "states_at_the_fermi_level_per_eV_per_atom": 0.058, "mean_states_per_eV_per_atom_in_ranges_from_the_fermi_level": {"−1.5 to 0 eV": 0.47, "−0.3 to 0 eV": 0.07, "0 to 0.3 eV": 0.075, "0 to 1.5 eV": 0.25}, "shares_at_the_fermi_level_percent": {"Si 3p": 43, "Ba 5d": 39, "the rest": 18}, "states_at_the_fermi_level_per_eV_per_atom_of_its_element": {"Ba 5d": 0.16, "Si 3p": 0.089}}, "ground_state": {"method": "r²SCAN", "program": "our DFT code", "energy_above_hull_meV_per_atom": 0, "magnetic_order": "none"}, "notes_on_the_results": {"notes": ["Within 1.5 eV of the Fermi level the density of states, per eV and atom and averaged over about 0.1 eV, is highest (0.97) at −1.05 eV. It stays above half of that from −1.98 to −0.78 eV. Within 1.5 eV of the Fermi level it is lowest (0.049) at −0.05 eV.", "The remaining notes are on the crystal's structure and ground state.", "The ground state's bands, in r²SCAN, touch or overlap only slightly, and that functional can close a real gap."]}, "run_times": {"this_property": ["Our DFT code, r²SCAN single point with density of states, 2 runs (7 atoms, 9×9×9 k-mesh, 17×17×17 k-mesh for the density of states): 11 to 13 s each on 16 vCPUs (AMD EPYC).", "Of these, the runs added for the analysis of the shells (methods run: r²SCAN) used 2.9 vCPU-minutes.", "Of these, the runs added for the analysis of the Fermi level (methods run: r²SCAN) used 3.5 vCPU-minutes.", "A calculation may also rest on runs that weren't added for it."]}}